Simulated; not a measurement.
{"formula": "K3Np(PO4)2", "space_group": "P2_1/m", "property": "refractive index and optical absorption", "method": {"name": "r²SCAN by independent particles, moved to HSE06's gap, without excitons, local fields, phonons or spin–orbit coupling", "program": "dft", "known_error": "We have no test on magnets, and in our tests on 54 other crystals with direct gaps over 1.2 eV, it missed the refractive index measured below the gap by 3% on average."}, "notes": ["In a magnet one shift for all transitions is crude, and those within an ion's own shell, which colour many such crystals, are missing. With Np, spin–orbit coupling could lower the edge by anything from almost nothing to about 1.2 eV, and no value from this spectrum is corrected for that. If p, d or f levels of Np form a band edge, spin–orbit coupling mixes them, which can brighten a weak or forbidden transition, though not one that parity forbids, and can shrink the spread between polarisations. r²SCAN misplaces the f levels of Np, so the transitions from or to them are unreliable.", "Spin–orbit coupling, which is left out, splits a partly filled f shell, and may change the gap and this spectrum markedly.", "The onsets share the error of HSE06's gap. We have no test on such magnets, and in our tests on four magnetic dioxides of actinides HSE06 missed the measured gap by 0.3 eV on average.", "The remaining notes are on the crystal's structure and ground state.", "A partly filled 5f shell has several states in r²SCAN, and a calculation can end in one that is up to 0.1 eV per atom above the lowest, with another gap and another ranking of the magnetic orders.", "The ground state's moments on neptunium are the spins alone, without the orbital moments that spin–orbit coupling brings. The real moments on neptunium, and their order, may be quite different, or they may vanish.", "r²SCAN puts the filled 5f levels of neptunium too high and the empty ones too low, so the real gap may be much wider than r²SCAN's, as it was by 1.5 to 2 eV in our tests of three dioxides.", "With spin–orbit coupling a gap in r²SCAN is usually too narrow, so it needn't be nearer the real one than the gap without.", "r²SCAN can choose the wrong magnetic order, or give one to a crystal that really has none."], "caution": "The crystal's structure or ground state is in some doubt; see the notes after the results.", "values": {"refractive_index_at_long_wavelengths": 1.65, "electronic_permittivity": 2.72, "refractive_index_at_589_nm": 1.66, "refractive_index_at_589_nm_by_polarisation": {"along b": 1.66, "at 37° from c": 1.66, "at 37° from a": 1.67}, "birefringence_at_long_wavelengths": 0.014, "birefringence_at_589_nm": 0.017, "abbe_number": 63, "onset_of_direct_absorption_at_1_per_μm_eV": 4.14, "onset_above_band_gap_eV": 0.22, "onset_of_direct_absorption_at_10_per_μm_eV": 5.78, "direct_absorption_at_589_nm_per_μm": 0, "efficiency_of_an_ideal_solar_cell_0.5_μm_thick_by_direct_absorption_percent": 0.0}, "structure": {"cell": {"a": 7.468, "b": 5.624, "c": 9.603, "beta": 90.81}, "sites": [["K", "2e", 0.0098, 0.25, 0.1908], ["K", "2e", 0.2982, 0.25, 0.9158], ["K", "2e", 0.8613, 0.25, 0.594], ["Np", "2e", 0.5086, 0.25, 0.2927], ["P", "2e", 0.3004, 0.25, 0.5742], ["P", "2e", 0.7373, 0.25, 0.9152], ["O", "2e", 0.2183, 0.25, 0.4253], ["O", "2e", 0.5063, 0.25, 0.5603], ["O", "2e", 0.6819, 0.25, 0.0701], ["O", "2e", 0.9401, 0.25, 0.9003], ["O", "4f", 0.2401, 0.0256, 0.6536], ["O", "4f", 0.3432, 0.5261, 0.1562]], "relaxed_in": "r²SCAN", "starting_structure": "a guess, made by putting other elements into another crystal's structure, and relaxing or resizing it with learned potentials"}, "ground_state": {"method": "r²SCAN", "program": "dft", "energy_above_hull_meV_per_atom": 0, "magnetic_order": "ferromagnetic", "kind_of_order_is_decided_in_this_method": false}, "notes_on_the_results": {"notes": ["Every transition is moved up by 1.96 eV, which makes the least direct gap 3.95 eV, as in HSE06. The band gap in HSE06 is 3.92 eV, and without phonons nothing is absorbed between the two.", "The transition across r²SCAN's least direct gap, at Γ, is forbidden or nearly so: its Kane energy 2|p|²/m is under 0.01 eV. No transition at that point up to 3.0 eV higher has a mean Kane energy of 1 eV.", "Some polarisation reaches 1 per μm at 4.12 eV, and each has done so by 4.31 eV. But they don't all reach it at once until 5.49 eV.", "Up to 11 eV, the mean ε₂, smoothed by 0.1 eV, has a peak of 0.55 at 5.9 eV.", "The remaining notes are on the crystal's structure and ground state.", "The magnetic order is undecided, since the lowest states are too close to rank with confidence.", "The gap depends on the order: in r²SCAN and on the same k-points, another state, with opposed spins and no net moment, has a gap that is 0.07 eV wider."]}, "run_times": {"this_property": ["HSE06 single point with band energies, 2 runs (28 atoms, 18 k-points, bands at 6 k-points, spin-polarised): 9.1 to 10 min each on 16 vCPUs (Intel Xeon).", "PBEsol+U single point, 2 runs (28 atoms, 8 k-points, spin-polarised): 26 to 56 s each on 4 vCPUs (Intel Xeon).", "PBEsol+U search for the lowest filling of the orbitals (28 atoms, 8 k-points, spin-polarised, light settings): 3.0 min on 4 vCPUs (Intel Xeon).", "r²SCAN single point with independent-particle optics, 2 runs (28 atoms, 96 k-points, spin-polarised): 1.9 min (1 k-point for the optics, 65 empty bands) and 33 min (110 empty bands, k·p interpolation between the k-points) on 16 vCPUs (Intel Xeon).", "Together these used 15 vCPU-hours."]}}